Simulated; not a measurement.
{"formula": "ZrRhZnIn", "space_group": "F-43m", "property": "plasma frequency and Fermi velocity", "method": {"name": "r²SCAN", "program": "The DFT code and BoltzTraP2 26.3.1", "known_error": "In our tests on 28 metals, its plasma frequencies missed the measured ones by 13% in the median and were mostly too high, most of all in the magnets Fe and FeSn, at 1.7 and 2.6 times the measured."}, "notes": ["BoltzTraP2 interpolated the bands from 104 irreducible k-points. The sums over the Fermi surface are at 300 K, without spin–orbit coupling. The plasma frequency is Drude's, unscreened. All electrons are taken to have one mean free path λ, which isn't calculated. Correlations that make electrons heavier are left out."], "structure": {"cell": {"a": 6.508}, "sites": [["Zr", "4a", 0, 0, 0], ["Rh", "4c", 0.25, 0.25, 0.25], ["Zn", "4d", 0.75, 0.75, 0.75], ["In", "4b", 0.5, 0.5, 0.5]], "relaxed_in": "r²SCAN", "starting_structure": "a calculated one from the Alexandria database"}, "values": {"plasma_frequency_eV": 1.86, "rms_fermi_velocity_1e5_m_per_s": 2.26, "resistivity_times_mean_free_path_1e-16_ohm_m2": 36.5}, "ground_state": {"method": "r²SCAN", "program": "dft", "energy_above_hull_meV_per_atom": 61, "magnetic_order": "none"}, "notes_on_the_results": {"notes": ["On their own k-mesh, these sums have 0.45 states per eV and atom at the Fermi level."]}, "run_times": {"this_property": ["r²SCAN single point with band energies, 3 runs (4 atoms, 9×9×9 k-mesh): from 7 s (bands at 45 k-points) to 15 s (bands at 320 k-points) on 4 vCPUs (AMD EPYC), summing to 31 s.", "BoltzTraP2, band interpolation and Boltzmann transport, 2 runs (4 atoms, 3 bands): 5 s (45 irreducible k-points) and 6 s (104 irreducible k-points) on 4 vCPUs (Intel Xeon).", "Together these used 2.8 vCPU-minutes."]}}